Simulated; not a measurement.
{"formula": "SrNiSb", "space_group": "P6_3/mmc", "property": "Bader charges", "method": {"name": "r²SCAN+rVV10, with Bader's analysis of the density", "program": "our DFT code", "known_error": "In our tests on over 100 crystals, our DFT code's and VASP's mean charges of an element differed by 0.01 e in the median, and by about 0.3 e at most, in perchlorates, where our DFT code's match a calculation with all the electrons."}, "notes": ["A Bader charge is not an oxidation state: in a salt it's usually smaller, and in an alloy it also counts how the atoms share the space.", "Our own script averages the atoms' charges, and gives any maximum of the density on a bond between two like atoms of a non-metal or metalloid to those atoms.", "Electrons between the atoms, as in an electride, count as an atom's unless the density has a maximum there.", "The values leave out spin–orbit coupling."], "caution": "The crystal's structure or ground state is in some doubt; see the notes after the results.", "values": {"mean_charges_e": {"Sr": 1.4, "Ni": -0.49, "Sb": -0.91}, "mean_basin_volumes_Å3": {"Sr": 19.7, "Ni": 20.6, "Sb": 34.6}}, "structure": {"cell": {"a": 4.322, "c": 9.255}, "sites": [["Sr", "2a", 0, 0, 0], ["Ni", "2c", "1/3", "2/3", 0.25], ["Sb", "2d", "1/3", "2/3", 0.75]], "relaxed_in": "r²SCAN+rVV10", "starting_structure": "a calculated one from the Alexandria database"}, "ground_state": {"method": "r²SCAN+rVV10", "program": "our DFT code", "energy_above_hull_meV_per_atom": 71, "magnetic_order": "ferromagnetic", "kind_of_order_is_decided_in_this_method": false}, "notes_on_the_results": {"notes": ["The remaining notes are on the crystal's structure and ground state.", "The magnetic order is undecided, since a rougher run with opposed spins, which are slight within the atomic spheres, ended near or below parallel spins and wasn't followed up. DFT often gives a metal weak moments that the real one lacks, so this one's may not be real."]}, "run_times": {"this_property": ["Our DFT code, r²SCAN+rVV10 single point with Bader charges (6 atoms, 864 k-points, spin-polarised): 60 s on 4 vCPUs (AMD EPYC)."]}}